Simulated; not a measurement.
{"property": "capture of carriers at a defect's level", "host": "wurtzite GaN", "formula": "GaN", "space_group": "P6_3mc", "defect": "Al on a site of Ga next to F on a site of N", "symbol": "Al_Ga–F_N", "level": "(+1/0)", "series": ["Capture at the levels of Al_Ga–F_N in wurtzite GaN", "Capture at the (+1/0) level of Al_Ga in wurtzite GaN, alone and with a neighbouring defect", "Capture at the (+1/0) level of F_N in wurtzite GaN, alone and with a neighbouring defect"], "method": "Every value is calculated by DFT, and not measured, in our plane-wave PAW DFT code. Each is under its method's name: the screened hybrid HSE06; DD-r²SCAN, which is r²SCAN with a share of 1/ε∞ = 0.184 of unscreened exact exchange; the middle-range hybrid HISS; or plain r²SCAN, whose gap is too narrow. The cell has 156 sites, on r²SCAN's lattice, with one mean-value k-point and smooth cutoffs centred on 510 eV (HSE06 and HISS) and 570 eV (DD-r²SCAN and r²SCAN). Each charge's start came from a search of many sites, shapes and spins in r²SCAN and HSE06, on an earlier build. HSE06 relaxed those starts. To find two states that a downhill path joins, one charge's structure is then given the other charge and relaxed. Each method relaxed both states at those spins, and followed each along the line through the minima, with closed shells kept unpolarised. Lower electronic states were searched for at both minima's structures, and not at the other points. The points take a looser SCF tolerance than the default, which moved a test's energy by under 0.2 meV. Where the carrier leaves its orbital on the defect, the difference of the two curves is extended as a straight line. Levels have Kumagai and Oba's correction (Phys. Rev. B 89, 195205), and count from that method's own band edges. The ions beyond the cell are added, as a second vibration that a point charge displaces, to the relaxation energies, Huang–Rhys factors, light, barriers and cross-sections. Cross-sections follow Alkauskas, Yan and Van de Walle (Phys. Rev. B 90, 075202), on each method's anharmonic curves. All take HSE06's electron–phonon coupling with the bands within 26 meV of the edge, uncorrected for the cell's charge, and a point charge's Sommerfeld factor at HSE06's harmonic mean mass. That analysis is by our own code. There is no spin–orbit coupling, dispersion term, vibrational entropy or narrowing of the gap by vibrations.", "lab_check": {"result": "This kind missed most of the marks that were set before it was compared with measurements. Only its levels passed. The figures are HSE06's, mostly for Si, Ge and GaN, and no gate oxide or silicon nitride was checked.", "levels": "Passed in HSE06 and DD-r²SCAN, and missed in the other two. 55 of 57 were found, and missed by 0.13 eV on average (10% of the gap), and by up to 0.67. DD-r²SCAN's missed by 0.13, HISS's by 0.18 and r²SCAN's by 0.28. Differences within a host missed by 0.14 eV, which is 90% of their mean size, though those over 0.2 eV had the right sign in 93% of pairs. The only three in oxides (Ga₂O₃ and ZnO) were all about 0.4 eV too shallow (34 to 71% of their depth). HSE06's gaps of GaN and AlN are 8% too narrow, and the other hybrids' 5 to 16% too wide. Oxides' gaps may be further off.", "relaxation_energies": "Missed. 20 were too large by 0.17 eV on average (53% of the measured mean), as an offset and not a factor, and the other hybrids' were larger still. In GaN about 0.07 eV of that comes from how the measured ones are defined. Changes within a host were good to 28%, and those over 0.1 eV had the right sign in 96% of pairs. Ten phonon energies were 37% too low, largely as they leave out the ions beyond the cell.", "light": "Missed. All 16 energies were too low, by 0.45 eV on average (17%; DD-r²SCAN's missed by 12% and HISS's by 11%) and by up to 1.3 in ZnO, though changes over 0.2 eV within a host all had the right sign. Ten widths in GaN were within 11% on average, but their order was unreliable.", "cross_sections": "Missed badly. 30 of 44 got a value. The 16 that release under three times their relaxation energy were off by a median factor of 10, and by up to 10⁵. The other 14 were off by a median factor of about 6,000, and by up to 10¹⁰ or more, nearly all too low, as were all 7 at attractive centres.", "barriers": "Missed. The cross-sections' own had a value for only 11, which missed by 0.02 eV on average, or as much as their size. Of the 16 classical barriers on the curves, 8 were under 0.1 eV, and the rest were 0.12 to 2.3 eV. So a high barrier or a small cross-section here doesn't show that the real capture is slow."}, "known_error": "A random sample, of 69 levels of 25 defects, was repeated in HSE06 in a cell about twice as large, at one k-point. In gaps over 2 eV the levels moved by 0.3% of the gap on average, the relaxation energies by 1.5% of their mean and the barriers by 5% of theirs. In narrower gaps those were 1.3%, 7% and 27%, the last mostly in a few cases. Cross-sections typically moved under twofold, but at worst by over 10⁵ (in Ge). By the later, fuller set of those repeats, about one in nine distances between the minima, and one in seven Huang–Rhys factors, moved by 10% or more. Searching 26 crossings in all coordinates changed their barriers by about 20% of their mean, and lowered 5 by over 0.1 eV. In a small cell, VASP's HSE06 repeated 172 sums of the two relaxation energies to 0.3% of their mean in the wider gaps, and to 0.5% in the narrower. In one more it ended in another electronic state, and was 55% higher. A barrier that rests on an extended curve is rough. Searching 61 defects again, with three times the random moves, found a lower state at 7 of their 183 stable charges (4%).", "definitions": "Q is the mass-weighted distance along the straight line from the higher charge's minimum (x = 0) to the lower's (x = 1). A charge's relaxation energy is its energy at the other's structure above its own minimum. Its phonon energy is from the cell's curvature along Q about that minimum, and its Huang–Rhys factor counts the phonons in its relaxation. A barrier on the curves is the least classical energy at which the two states meet, with the carrier at its band's edge. Tunnelling or a crossing off the line can make a real activation energy far lower, and a repulsive centre's field adds to it. Marcus's is (released − λ)²/4λ, for the mean relaxation energy λ, where the two are within twofold. A capture is inverted if it releases more than the final charge's relaxation energy. Light's energies are vertical ones, between the level and that band's edge. They're given where they lie in the gap and both charges keep the carrier on the defect, and don't show that it glows. A width is at half height, for a Gaussian. It takes one vibration along the line for all those in the cell, and so is narrower than they would give wherever soft and stiff ones both take part. A cross-section is for direct capture by many phonons alone, into one final structure, and is the coefficient over √(3kT/m), with the density-of-states mass. It leaves out capture through excited or hydrogen-like states, other vibrations, Auger capture and light, so a real one can be far larger. The carrier is taken to be in its band, though many oxides trap holes by themselves. A host's atom between the sites, with an empty site beside it, has sometimes just swung aside by about 1 Å, with its bonds whole. A small v is a vacancy.", "notes_with_values_in_HSE06_unless_they_name_another_method": ["Some of these results are doubtful; see the notes after them."], "band_gap_eV": {"HSE06": 3.21, "DD-r²SCAN": 3.69, "HISS": 4.06, "r²SCAN": 2.36}, "level_above_valence_band_eV": {"HSE06": 2.35, "DD-r²SCAN": 2.61, "HISS": 2.82, "r²SCAN": 1.78}, "distance_between_the_minima_u½Å": {"HSE06": 4.79, "DD-r²SCAN": 5.02, "HISS": 5.29, "r²SCAN": 4.82}, "longest_move_of_an_atom_Å": {"HSE06": 0.43, "DD-r²SCAN": 0.45, "HISS": 0.53, "r²SCAN": 0.41}, "part_of_each_relaxation_energy_from_ions_beyond_the_cell_eV": 0.14, "states": [{"charge": 1, "net_spin_μB": 1, "structure_in_HSE06": "One Al lies on a 4-fold site of Ga, with 1 F at 1.81 Å and 3 N at 1.85 to 1.86 Å. One F lies 0.65 Å from a 4-fold site of N, with 1 Al at 1.81 Å, 3 Ga at 2.17 to 2.66 Å and 2 N at 2.73 Å. Those two atoms are 1.81 Å apart.", "relaxation_energy_eV": {"HSE06": 1.15, "DD-r²SCAN": 1.19, "HISS": 1.29, "r²SCAN": 1.08}, "phonon_energy_meV": {"HSE06": 17, "DD-r²SCAN": 17, "HISS": 17, "r²SCAN": 16}, "Huang_Rhys_factor": {"HSE06": 61.0, "DD-r²SCAN": 63.0, "HISS": 68.0, "r²SCAN": 59.0}}, {"charge": 0, "net_spin_μB": 0, "structure_in_HSE06": "One Al lies 0.38 Å from a 4-fold site of Ga, with 1 F at 1.75 Å and 3 N at 1.86 to 1.87 Å. One F lies 0.94 Å from a 4-fold site of N, with 1 Al at 1.75 Å, 2 Ga at 2.00 to 2.40 Å and 1 N at 2.47 Å. Those two atoms are 1.75 Å apart.", "relaxation_energy_eV": {"HSE06": 0.98, "DD-r²SCAN": 1.04, "HISS": 1.16, "r²SCAN": 0.88}, "phonon_energy_meV": {"HSE06": 24, "DD-r²SCAN": 24, "HISS": 25, "r²SCAN": 23}, "Huang_Rhys_factor": {"HSE06": 36.0, "DD-r²SCAN": 39.0, "HISS": 43.0, "r²SCAN": 33.0}}], "electron_capture": {"reaction": "Al_Ga–F_N(+1) + e⁻ → Al_Ga–F_N(0)", "centre": "attractive", "energy_released_eV": {"HSE06": 0.86, "DD-r²SCAN": 1.08, "HISS": 1.24, "r²SCAN": 0.58}, "barrier_rests_on_an_extended_curve_in": "DD-r²SCAN", "barrier_on_the_curves_eV": {"HSE06": 0.01, "DD-r²SCAN": 0.0, "HISS": 0.0, "r²SCAN": 0.04}, "Marcus's_barrier_eV": {"HSE06": 0.01, "DD-r²SCAN": 0.0, "HISS": 0.0, "r²SCAN": 0.04}, "emitted_light_eV": {"HISS": 0.08}, "absorbed_light_that_frees_the_carrier_eV": {"HSE06": 2.01, "DD-r²SCAN": 2.27, "HISS": 2.53, "r²SCAN": 1.66}, "doubts_on_the_cross_section": "A value over 2.1e-13 cm² passes what s-wave scattering allows at 300 K, so it only shows that the capture is very fast.", "direct_multiphonon_cross_section_at_300_K_cm²": {"HSE06": 3e-12, "DD-r²SCAN": 4.4e-12, "HISS": 4.7e-12, "r²SCAN": 6.5e-13}, "its_range_among_the_hybrids_in_decades": 0.2, "in_HSE06": {"coupling_eV_per_u½Å": 0.13, "coupling_taken_at": "Al_Ga–F_N(0)", "Sommerfeld_factor_at_300_K": 7.4, "coefficient_at_300_K_cm³_per_s": 7.8e-05, "cross_section_cm²": {"150 K": 7.2e-12, "450 K": 1.8e-12}, "its_activation_energy_near_300_K_eV": -0.03}}, "hole_capture": {"reaction": "Al_Ga–F_N(0) + h⁺ → Al_Ga–F_N(+1)", "centre": "neutral", "energy_released_eV": {"HSE06": 2.35, "DD-r²SCAN": 2.61, "HISS": 2.82, "r²SCAN": 1.78}, "Marcus's_barrier_eV": {"HSE06": 0.39, "DD-r²SCAN": 0.5, "HISS": 0.52, "r²SCAN": 0.16}, "emitted_light_eV": {"HSE06": 1.2, "DD-r²SCAN": 1.42, "HISS": 1.53, "r²SCAN": 0.7}, "its_width_at_0_K_eV": {"HSE06": 0.43, "DD-r²SCAN": 0.44, "HISS": 0.45, "r²SCAN": 0.42}, "absorbed_light_that_frees_the_carrier_eV": {"DD-r²SCAN": 3.66, "HISS": 3.98}, "direct_multiphonon_cross_section_at_300_K_cm²": {"HSE06": 6.3e-20, "DD-r²SCAN": 1.9e-21, "HISS": 6.7e-22, "r²SCAN": 2e-17}, "its_range_among_the_hybrids_in_decades": 2.0, "in_HSE06": {"coupling_eV_per_u½Å": 0.023, "coupling_taken_at": "Al_Ga–F_N(0)", "Sommerfeld_factor_at_300_K": 1.0, "coefficient_at_300_K_cm³_per_s": 6.4e-13, "cross_section_cm²": {"150 K": 5.9e-21, "450 K": 4.2e-19}, "its_activation_energy_near_300_K_eV": 0.11}}, "agreement_between_methods": {"the_level_lies": {"in the gap's upper half": "HSE06, DD-r²SCAN, HISS and r²SCAN"}, "the_lower_barrier_on_the_curves_is": {"the electron's": "HSE06, DD-r²SCAN, HISS and r²SCAN"}, "the_electron's_capture_is": {"not inverted": "HSE06 and r²SCAN", "inverted": "DD-r²SCAN and HISS"}, "the_hole's_capture_is": {"inverted": "HSE06, DD-r²SCAN, HISS and r²SCAN"}, "range_of_λ_among_the_hybrids_as_percent_of_its_mean": 14}, "atoms_in_HSE06": {"orbital_that_takes_the_carrier": "By Löwdin's projections at x = 0.5 and one k-point, which can make like atoms differ, it has 29% on Ga3 (mostly p), 17% on Ga2 (mostly p), 6% on N9 (mostly p) and 5% on F1 (mostly p), and 8% on the half of the atoms that is furthest from the defect.", "columns": "atom | place at x = 0, in Å from the defect's middle | move to x = 1, in Å | moments at x = 0 and 1, in μB | Bader charges likewise", "nearest_atoms": ["Al1 | 0.01 -0.20 -0.88 | -0.06 0.01 -0.09 | 0.01 0.00 | 2.50 2.50", "F1 | -0.01 0.20 0.88 | -0.37 0.09 -0.20 | 0.09 0.00 | -0.95 -0.94", "N1 | 1.59 0.67 -1.29 | -0.02 -0.02 0.00 | 0.00 0.00 | -1.90 -1.90", "N2 | -1.58 0.67 -1.29 | -0.06 0.03 -0.10 | 0.00 0.00 | -1.90 -1.88", "N3 | 0.01 -2.02 -1.23 | 0.00 0.00 -0.03 | 0.01 0.00 | -1.91 -1.91", "Ga1 | -1.75 0.76 2.05 | -0.01 0.03 -0.01 | 0.07 0.00 | 1.65 1.70", "Ga2 | 1.76 0.75 2.05 | -0.20 -0.30 0.02 | 0.07 0.00 | 1.64 1.27", "Ga3 | 0.01 -2.17 2.08 | 0.16 0.24 0.00 | 0.31 0.00 | 1.29 1.10", "N4 | 1.61 2.51 1.35 | -0.03 -0.13 0.04 | 0.00 0.00 | -1.67 -1.67", "N5 | 3.19 -0.26 1.33 | 0.04 -0.02 0.01 | 0.01 0.00 | -1.68 -1.68", "N6 | 1.60 0.67 3.95 | 0.03 0.01 0.08 | 0.03 0.00 | -1.68 -1.69", "N7 | -1.58 -3.01 1.35 | 0.09 0.10 0.02 | 0.04 0.00 | -1.67 -1.67", "N8 | 1.60 -3.02 1.35 | 0.04 -0.02 0.00 | 0.05 0.00 | -1.67 -1.68", "N9 | 0.01 -2.13 4.02 | 0.01 0.01 0.02 | 0.07 0.00 | -1.68 -1.69"]}, "curves_in_HSE06": {"columns": "x | Q in u½Å | the cell's energy in eV above its own minimum, of Al_Ga–F_N(+1) | of Al_Ga–F_N(0). Brackets mark a point that the curve leaves out, as one charge's electrons are changing their state there or before it, and a dash one that wasn't obtained.", "points": ["-1.56 | -7.45 | 2.621 | (3.884)", "-1.20 | -5.73 | 1.430 | (2.692)", "-0.84 | -4.03 | 0.646 | (1.884)", "-0.41 | -1.98 | 0.141 | (1.274)", "0.00 | 0.00 | 0.000 | 0.839", "0.25 | 1.20 | 0.050 | 0.567", "0.50 | 2.40 | 0.212 | 0.299", "0.75 | 3.59 | 0.519 | 0.087", "1.00 | 4.79 | 1.005 | 0.000", "1.33 | 6.37 | 1.968 | 0.202", "1.55 | 7.45 | 2.860 | 0.634", "1.79 | 8.58 | (3.951) | 1.441", "2.01 | 9.66 | – | 2.654"]}, "host_crystal": {"primitive_cell_Å": ["3.1839 0.0000 0.0000", "-1.5920 2.7574 0.0000", "0.0000 0.0000 5.1846"], "supercell_matrix": [[3, -1, 1], [-2, -3, 2], [1, -2, -2]], "nearest_image_Å": 12.6, "means_over_directions_in_r²SCAN": {"optical_permittivity": 5.43, "static_permittivity": 9.95, "mean_longitudinal_optical_phonon_meV": 91}, "masses_of_one_band_and_valley_in_HSE06": {"electron": {"density_of_states": 0.2, "harmonic_mean": 0.2}, "hole": {"density_of_states": 1.4, "harmonic_mean": 0.51}}}, "notes_on_the_results": {"notes_with_values_in_HSE06_unless_they_name_another_method": ["Al_Ga–F_N(+1) is never the lowest charge (a negative U), by at least 0.22 eV: +2 and 0 are equal at 2.57 eV from the valence band's edge."]}, "run_times": ["HSE06 relaxation and search for lower electronic states in our DFT code, 3 runs (156 atoms): 25 to 31 s each on one H100.", "HSE06 in our DFT code: both charges' relaxations, the points of both curves, and the searches for lower electronic states (156 atoms): 188 s on one H100.", "HSE06 relaxation of the perfect supercell, and band edges in the primitive cell, in our DFT code (156 atoms): 16 s on one H200.", "HSE06 electron–phonon couplings with the band edges in our DFT code (156 atoms): 128 s on one H100.", "DD-r²SCAN in our DFT code: both charges' relaxations, the points of both curves, and the searches for lower electronic states (156 atoms): 274 s on one H100.", "DD-r²SCAN relaxation of the perfect supercell, and band edges in the primitive cell, in our DFT code (156 atoms): 23 s on one H200.", "HISS in our DFT code: both charges' relaxations, the points of both curves, and the searches for lower electronic states (156 atoms): 310 s on one H100.", "HISS relaxation of the perfect supercell, and band edges in the primitive cell, in our DFT code (156 atoms): 27 s on one H200.", "r²SCAN in our DFT code: both charges' relaxations, the points of both curves, and the searches for lower electronic states (156 atoms): 845 s on 32 vCPUs (Intel Xeon 6975P-C).", "r²SCAN relaxation of the perfect supercell, and band edges in the primitive cell, in our DFT code (156 atoms): 24 s on 32 vCPUs (AMD EPYC)."]}